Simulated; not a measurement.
{"material": "amorphous SiO₂/largely crystalline HfO₂ with an oxide layer of Sn, at 3.6×10¹⁴ cations/cm²", "family": "thinner and thicker dipole layers between amorphous silica and largely crystalline hafnia", "design": {"dopant": "Sn", "codopant": null, "share": 50, "cations": 4}, "added_cations_1e14_per_cm2": {"Sn": 3.63}, "method": "Learned potentials made this structure. NEP89 quenched the two films, and PET-MAD relaxed them, and then, with every mass set to 25 u, melted the middle of the stack at 5000 K, held it at 3200 K for 4.5 ps, cooled it to 1400 K in 9 ps and then to 100 K, and relaxed it. r²SCAN at 500 eV (PAW, Γ point, dipole correction) then relaxed it for up to 12 steps, towards 0.12 eV/Å. Atoms tagged 0 stayed where the potentials put them, and those tagged 2 moved as one body. The undoped stacks' and crystalline oxides' values were calculated beforehand in the DFT code, with the same PAW files. A threshold shift is the vacuum step of a blank, which is the same stack with a layer of HfO₂, less this stack's. The blank's layer has as many cations as this one. What HSE06 adds to the blank is taken from a blank with eight. No cell was tested for whether bonds still join the silica to the hafnia.", "check_against_measurements": "At this dose the method failed its check. With La, Al and Y, mean shifts from the blank were 0.165 V off, where predicting no shift gives 0.166, though the three came out in the measured order. From the stack with no layer, which wasn't the check's zero, they were 0.05 V off. The measured values were interpolated or scaled from other doses, and the other elements and quantities are unchecked at this one. No measured shift was compared for Sn.", "limits": "There is no silicon channel, gate metal or fixed charge, and the layer was put at the interface by hand. The potentials have no explicit long-range electrostatics. PET-MAD's energies favour large dipoles more than r²SCAN's do, so it probably exaggerates differences between layers. The slab's free faces can set its gap. The melt's height is fixed by an assumed volume for each oxide, which the added thickness mostly repeats.", "note": "This is one small glass. Its step scatters from glass to glass by 0.6 to 1.2 V, depending on the layer, so only the mean of many is a prediction. A state's shares are as the DFT code divides it among the atoms, and another division would give other shares.", "zero_of_the_shifts": "The blank only adds HfO₂ to HfO₂, which should shift nothing, yet its vacuum step lies 0.21 ± 0.05 V from that of the stack with no layer, for an unknown cause. So the zero of these shifts is unsure by about that much, and those from the blank were mostly more negative than the measured ones. This layer's mean shift is negative from the blank and positive from the stack with no layer, so the calculation doesn't show which way it moves a threshold.", "threshold_shift_of_all_cells_V": {"mean": -0.082, "standard_error": 0.066, "cells": 118, "mean_from_the_stack_with_no_layer": 0.111}, "r2SCAN": {"vacuum_step_hafnia_less_silica_eV": -0.602, "slab_gap_eV": 2.287, "highest_filled_state_shares": {"Si": 0.0, "O": 0.95, "Hf": 0.05, "Sn": 0.0}, "lowest_empty_state_shares": {"Si": 0.06, "O": 0.53, "Hf": 0.04, "Sn": 0.37}, "threshold_shift_V": -0.733, "largest_force_left_eV_per_angstrom": 0.097, "dopants": {"Sn": {"effective_coordination_number": 4.63, "oxygen_bond_angstrom": 2.029, "share_of_its_oxygens_on_Si": 0.67, "share_of_its_oxygens_on_Hf": 0.5}}, "Si_O_Si_bridges": 39, "oxygens_on_one_Si": 18, "O_O_bonds": 0}, "structure_from_the_learned_potentials": {"cell_angstrom": [10.5, 10.5, 28.0], "elements": "Si O O Si Si O O O O Si O O O Si O Si O Si O O O O Si O Si Si Si Si O O Si O O O Si Si Si Si O O O O Si O O O Si O O O O O O O O Si O O O O O O O O O Si O Si O Si O Si O O O Hf O O Hf O Hf Hf Hf O O Hf Hf O Hf O O O Hf O Hf O O O O O Hf Hf O O Hf O Hf O O O O O O Hf Hf O O Hf O O O O O Hf O Hf O O O Hf O Hf O O O Hf Hf O O Hf O O O O Sn O O Sn Sn O O Sn O O O O", "tags": "011110101110101011011100011100110011010010000101001111111101111000100001212211212121211222211211112122212211112111122122121122222212211212112121111111111111", "positions_angstrom": [[6.169, 8.598, 8.488], [8.72, 10.268, 12.295], [9.392, 3.077, 9.693], [9.784, 10.064, 11.112], [8.266, 1.04, 13.229], [3.147, 6.063, 6.728], [9.2, 4.651, 11.595], [7.966, 6.501, 5.985], [2.668, 8.614, 10.817], [7.702, 7.083, 12.184], [10.451, 4.446, 16.619], [3.481, 0.656, 8.148], [6.001, 3.512, 14.148], [1.668, 5.991, 7.419], [6.343, 6.31, 12.612], [1.436, 3.488, 6.119], [10.139, 6.925, 15.413], [1.294, 1.433, 12.357], [7.749, 8.847, 8.679], [10.274, 4.665, 13.988], [5.02, 1.148, 10.183], [1.108, 5.603, 11.956], [9.06, 3.06, 6.465], [9.16, 4.525, 7.11], [2.323, 1.757, 8.336], [9.406, 3.094, 11.306], [4.625, 3.225, 13.374], [10.161, 5.465, 12.583], [2.502, 4.258, 5.106], [5.231, 5.897, 5.328], [8.749, 7.802, 9.452], [8.312, 2.285, 12.154], [0.892, 1.212, 8.858], [1.892, 6.64, 8.898], [3.314, 7.414, 9.882], [9.821, 5.299, 15.377], [6.396, 6.218, 6.472], [5.643, 7.403, 13.692], [6.425, 4.864, 7.41], [9.197, 1.808, 7.498], [6.548, 7.307, 15.131], [5.918, 7.503, 7.328], [6.14, 3.351, 6.833], [2.119, 2.193, 6.784], [5.834, 2.175, 7.902], [2.949, 2.694, 9.566], [3.899, 4.96, 5.756], [3.696, 6.185, 10.891], [10.445, 3.09, 5.525], [4.702, 3.563, 6.084], [4.863, 8.708, 13.031], [2.838, 1.124, 11.725], [9.192, 6.768, 12.842], [0.426, 2.572, 11.641], [4.807, 8.029, 9.401], [3.842, 2.073, 10.788], [4.514, 3.167, 11.762], [9.279, 0.557, 9.94], [7.493, 2.953, 5.95], [8.184, 6.96, 17.852], [7.808, 7.096, 10.582], [9.849, 8.612, 10.362], [0.936, 1.42, 16.64], [9.209, 6.753, 8.316], [0.376, 6.528, 6.498], [5.028, 0.92, 8.567], [7.391, 8.38, 13.159], [9.854, 1.72, 8.981], [5.696, 10.062, 8.067], [9.309, 6.097, 6.868], [1.32, 4.409, 7.479], [3.459, 5.019, 15.306], [7.317, 10.087, 21.076], [4.198, 1.846, 14.137], [2.063, 2.351, 22.842], [5.567, 3.722, 21.366], [0.374, 6.194, 18.354], [2.036, 8.696, 19.307], [3.819, 6.306, 22.469], [9.446, 1.157, 18.228], [2.067, 3.721, 21.368], [7.171, 8.898, 18.311], [9.066, 8.973, 21.369], [2.521, 10.03, 14.582], [5.569, 5.161, 22.892], [7.535, 2.325, 18.553], [3.763, 7.837, 18.511], [7.315, 7.561, 20.885], [0.319, 6.308, 22.469], [0.314, 7.56, 20.884], [9.066, 7.602, 22.842], [4.533, 1.217, 16.645], [1.471, 8.342, 15.474], [5.568, 10.411, 22.892], [0.855, 1.713, 18.784], [2.606, 0.861, 18.751], [8.99, 8.998, 19.278], [3.235, 5.954, 18.445], [2.064, 7.601, 22.844], [2.773, 3.62, 16.087], [2.066, 8.972, 21.37], [7.318, 6.307, 22.468], [3.811, 7.56, 20.886], [7.629, 1.989, 16.511], [0.317, 1.058, 22.466], [0.317, 10.085, 21.078], [0.221, 8.133, 18.735], [5.191, 9.308, 19.219], [8.27, 5.257, 15.813], [3.4, 4.34, 13.72], [0.313, 2.309, 20.882], [4.825, 5.072, 16.134], [1.683, 3.512, 18.989], [1.86, 4.915, 17.597], [9.036, 5.156, 18.001], [9.067, 10.411, 22.892], [3.81, 2.309, 20.883], [2.608, 1.533, 15.495], [0.318, 4.837, 21.079], [2.067, 10.41, 22.893], [4.258, 6.518, 14.103], [5.564, 2.352, 22.838], [2.944, 8.357, 16.796], [6.467, 5.91, 16.745], [2.07, 5.159, 22.894], [3.817, 1.058, 22.467], [9.064, 2.352, 22.838], [3.817, 4.836, 21.079], [5.564, 7.602, 22.84], [9.067, 3.723, 21.366], [9.141, 3.598, 19.255], [7.318, 1.059, 22.465], [3.816, 10.085, 21.079], [7.133, 4.4, 17.937], [6.796, 0.736, 13.838], [5.566, 8.973, 21.368], [4.631, 0.953, 18.754], [7.312, 2.312, 20.882], [5.555, 2.652, 19.08], [9.586, 0.449, 16.239], [9.068, 5.161, 22.892], [10.14, 9.403, 14.76], [7.318, 4.838, 21.076], [0.355, 9.204, 17.08], [3.007, 9.339, 12.688], [0.705, 10.458, 11.888], [6.725, 0.431, 18.426], [8.526, 8.228, 14.887], [6.055, 1.808, 15.333], [9.25, 1.339, 14.467], [5.703, 7.432, 17.784], [2.854, 6.151, 12.644], [1.947, 7.786, 13.438], [2.198, 6.004, 15.664], [7.997, 9.448, 16.455], [1.514, 1.856, 13.863]]}, "structure_after_r2SCAN": {"cell_angstrom": [10.5, 10.5, 28.0], "elements": "Si O O Si Si O O O O Si O O O Si O Si O Si O O O O Si O Si Si Si Si O O Si O O O Si Si Si Si O O O O Si O O O Si O O O O O O O O Si O O O O O O O O O Si O Si O Si O Si O O O Hf O O Hf O Hf Hf Hf O O Hf Hf O Hf O O O Hf O Hf O O O O O Hf Hf O O Hf O Hf O O O O O O Hf Hf O O Hf O O O O O Hf O Hf O O O Hf O Hf O O O Hf Hf O O Hf O O O O Sn O O Sn Sn O O Sn O O O O", "tags": "011110101110101011011100011100110011010010000101001111111101111000100001212211212121211222211211112122212211112111122122121122222212211212112121111111111111", "positions_angstrom": [[6.169, 8.598, 8.488], [8.546, 10.112, 12.153], [9.293, 3.034, 9.688], [9.716, 9.975, 11.072], [7.991, 0.84, 13.09], [3.147, 6.063, 6.728], [8.892, 4.492, 11.602], [7.966, 6.501, 5.985], [2.57, 8.573, 10.77], [7.552, 6.99, 12.089], [9.988, 4.096, 16.511], [3.481, 0.656, 8.148], [5.678, 3.293, 14.27], [1.668, 5.991, 7.419], [6.179, 6.208, 12.404], [1.436, 3.488, 6.119], [9.761, 6.643, 15.394], [1.134, 1.332, 12.357], [7.749, 8.847, 8.679], [10.054, 4.485, 13.895], [4.946, 1.173, 10.183], [0.886, 5.343, 11.83], [9.06, 3.06, 6.465], [9.16, 4.525, 7.11], [2.323, 1.757, 8.336], [9.149, 2.944, 11.298], [4.319, 3.039, 13.447], [9.941, 5.296, 12.498], [2.502, 4.258, 5.106], [5.231, 5.897, 5.328], [8.718, 7.776, 9.437], [8.003, 2.101, 12.029], [0.892, 1.212, 8.858], [1.892, 6.64, 8.898], [3.273, 7.379, 9.868], [9.456, 5.013, 15.269], [6.396, 6.218, 6.472], [5.391, 7.233, 13.491], [6.425, 4.864, 7.41], [9.197, 1.808, 7.498], [6.23, 7.053, 14.968], [5.918, 7.503, 7.328], [6.14, 3.351, 6.833], [2.119, 2.193, 6.784], [5.834, 2.175, 7.902], [2.929, 2.741, 9.519], [3.899, 4.96, 5.756], [3.569, 6.121, 10.857], [10.445, 3.09, 5.525], [4.702, 3.563, 6.084], [4.646, 8.632, 12.998], [2.629, 1.177, 11.633], [9.037, 6.645, 12.748], [0.141, 2.412, 11.715], [4.775, 8.013, 9.401], [3.726, 2.062, 10.78], [4.341, 3.122, 11.833], [9.303, 0.505, 9.899], [7.493, 2.953, 5.95], [7.67, 6.564, 17.698], [7.722, 7.061, 10.496], [9.841, 8.531, 10.334], [0.487, 1.083, 16.535], [9.209, 6.753, 8.316], [0.376, 6.528, 6.498], [5.028, 0.92, 8.567], [7.2, 8.242, 13.096], [9.854, 1.72, 8.981], [5.696, 10.062, 8.067], [9.309, 6.097, 6.868], [1.32, 4.409, 7.479], [2.879, 4.555, 15.368], [6.86, 9.648, 20.961], [3.886, 1.61, 14.127], [1.606, 1.913, 22.727], [5.11, 3.284, 21.252], [-0.152, 5.805, 18.295], [1.607, 8.321, 19.196], [3.362, 5.868, 22.354], [9.041, 0.785, 18.168], [1.61, 3.283, 21.254], [6.726, 8.49, 18.203], [8.609, 8.534, 21.254], [2.189, 9.725, 14.568], [5.113, 4.722, 22.778], [7.091, 1.952, 18.446], [3.342, 7.436, 18.412], [6.858, 7.122, 20.77], [-0.138, 5.869, 22.354], [-0.143, 7.121, 20.77], [8.61, 7.164, 22.727], [4.239, 0.859, 16.544], [1.079, 8.004, 15.414], [5.112, 9.972, 22.777], [0.451, 1.245, 18.671], [2.256, 0.482, 18.387], [8.54, 8.572, 19.161], [2.732, 5.574, 18.386], [1.607, 7.162, 22.729], [2.29, 3.222, 16.153], [1.609, 8.533, 21.256], [6.862, 5.869, 22.353], [3.355, 7.121, 20.771], [7.314, 1.526, 16.405], [-0.14, 0.62, 22.352], [-0.14, 9.647, 20.964], [-0.211, 7.753, 18.642], [4.77, 8.891, 19.115], [7.879, 4.986, 15.575], [3.013, 4.078, 13.756], [-0.144, 1.871, 20.768], [4.281, 4.819, 16.046], [1.217, 3.07, 18.931], [1.326, 4.539, 17.631], [8.519, 4.778, 17.846], [8.61, 9.972, 22.778], [3.353, 1.871, 20.768], [2.28, 1.124, 15.551], [-0.138, 4.398, 20.964], [1.611, 9.971, 22.778], [4.07, 6.316, 13.819], [5.107, 1.914, 22.723], [2.55, 7.989, 16.701], [6.014, 5.567, 16.472], [1.613, 4.721, 22.779], [3.36, 0.62, 22.352], [8.607, 1.914, 22.723], [3.36, 4.397, 20.964], [5.108, 7.164, 22.726], [8.61, 3.285, 21.252], [8.626, 3.259, 19.134], [6.861, 0.62, 22.35], [3.359, 9.647, 20.964], [6.676, 3.962, 17.604], [6.503, 0.522, 13.65], [5.109, 8.535, 21.253], [4.247, 0.574, 18.67], [6.855, 1.873, 20.767], [5.126, 2.306, 18.975], [9.152, 0.191, 16.122], [8.611, 4.722, 22.778], [9.76, 9.144, 14.696], [6.861, 4.4, 20.962], [-0.023, 8.838, 17.014], [2.732, 9.073, 12.699], [0.611, 10.314, 11.914], [6.293, 0.059, 18.339], [8.185, 7.935, 14.861], [5.738, 1.454, 15.219], [8.94, 1.129, 14.351], [5.245, 7.049, 17.597], [2.621, 5.892, 12.548], [1.65, 7.501, 13.357], [1.714, 5.649, 15.605], [7.594, 9.114, 16.395], [1.309, 1.634, 13.891]]}, "run_times": ["melt and quench of 2 cells with the learned potential PET-MAD, 64 runs (156 atoms): 2,024 to 5,084 s each on 4 vCPUs (AMD EPYC, Intel Xeon).", "r²SCAN relaxation, 128 runs (156 atoms): 91 to 918 s each on 16 vCPUs (AMD EPYC, Intel Xeon).", "HSE06 single point, 4 runs (156 atoms): 401 to 711 s each on 16 vCPUs (AMD EPYC, Intel Xeon)."]}